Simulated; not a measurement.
{"what": "The passage of one O atom through monolayer h-BN with a six-atom hole (one ring) whose 6 rim atoms each carry one H.", "series": ["Non-metal atoms through monolayer h-BN with a six-atom hole (one ring) whose 6 rim atoms each carry one H (the atom changes)", "O atoms through openings in monolayer h-BN (the opening changes)", "O atoms through sheets with a six-atom hole (one ring) whose 6 rim atoms each carry one H (the sheet changes)"], "method": "Plane-wave PAW DFT in VASP 6.6.1, with Gaussian smearing of 0.01 eV, and a correction of the energy for the cell's dipole. Structures, and every value that names no other method, are from r²SCAN+rVV10 on Γ alone, at its own lattice constant. Structures, paths and vibrations are on quicker settings (450 eV, coarser grids and softer datasets), and the values under energies are single points at 500 eV. At each minimum and top the next lower total moment was tried too. So was the next higher, if the free guest and the empty sheet have that much, if moments were opposed, or if the gap for turning a spin was under 1.2 eV. Where a low-lying state had two or more unpaired electrons on separate atoms, one start with those opposed was tried as well. The values of HSE06+D3(BJ), rev-vdW-DF2, RPBE+D3(0) are single points at those structures, from r²SCAN+rVV10's lowest spin state and any of another total within 0.4 eV, and not their own minima or saddles. D3 is added by the library dftd3, with no three-body term. The periodic cell is neutral, with one guest, and the sheet free-standing, with no substrate or field. Spin is collinear, with no spin–orbit coupling. Energies are static, with no zero-point or thermal terms, except where they say so.", "search": "The learned potential PET-MAD-S 1.6 proposed the structures: it dropped the atom on up to ten spots of each face (or of one, where they're alike) and put it at 16 random places in the sheet, all within 3.5 Å of the defect's middle, and relaxed 1 way through, of which 1 had its minima relaxed in DFT. The minima and tops given here were then relaxed in r²SCAN+rVV10, with every atom free and the cell fixed, by our own optimiser. A hop's images were roughly relaxed across it, each with a spring to its proposed place, and its saddle was then converged with no spring. A saddle's order was tested only in the guest's own vibrations. The atom was also dropped into the widest channel in r²SCAN+rVV10 itself, and straight over the potential's best landing if that lay within the sheet and no other drop had reached it. The potential disfavours an unbonded atom, so DFT also followed the way straight through the widest channel. The path is the lowest over all those hops, which may be joined through copies by symmetry. Hops that looked far lower than the highest weren't climbed. No path was tried on which the atom stays behind in place of one of the sheet's, or carries one away, so a lower route may exist.", "lab_check": "This kind missed its only measured barrier: r²SCAN+rVV10 gives 4.2 eV for H through flat graphene, four times the 1.0 eV that one lab infers for it (Sun et al., arXiv:1912.09220), perhaps of another process. H's binding to graphene is within 3% of a value inferred from its lifetime on graphite, and Si's bond in graphene's vacancy within 4% of its imaged length. Six of seven observed sites or moments are right. The exception is H on h-BN, which is seen on B in a thin film, and here rests unbonded. Nothing is checked for the chalcogenides, or for a barrier at a defect.", "known_errors": "The search can miss a lower path or minimum. Two random cases that were searched again, harder and from another seed, gave the same within 1 meV, which is too few to say how often. The cell's size is still untested for atoms. The other functionals are at the main one's lattice constant, so part of their spread is strain. In graphene and h-BN, RPBE gains about 0.8 eV for each Å by which the sheet's bonds lengthen in all, which can be most of a low barrier, and rev-vdW-DF2 a third of that. ", "definitions": "A minimum counts if the guest has pulled none of the sheet's atoms from its place and lies within 4.3 Å of the defect's axis, or else only where no other was found. A landing is the lowest such one that an atom dropped from that side relaxed into, which can lie within the sheet, or any lower one on the paths at over 0.5 Å from the middle on that side, if the way from there has the same top. A barrier is the path's top over that landing, so it leaves out the energy to get away again afterwards. The binding energy is the free atom's and the empty sheet's, less that of the deepest minimum that counts, which needn't lie on the path. A height is over the sheet's middle plane, as that lies about the atom. ", "empty_sheet": {"cell": "B33N33H6", "lattice_constant_A": 2.498, "faces_are_alike": true, "widest_straight_channel_radius_to_the_nuclei_A": 1.72, "buckling_A": 0.01, "cell_moment_muB": 0, "gap_between_the_cells_levels_at_Γ_eV": {"r²SCAN+rVV10": 4.93, "HSE06+D3(BJ)": 5.62}, "about": "It was relaxed from the lowest form that an earlier search, in our DFT code, had found from starts near the plain cut. One whose atoms have hopped to other sites could be lower.", "largest_move_as_the_opening_relaxed_A": 0.17}, "free_atom_moment_muB": {"r²SCAN+rVV10": 2.0, "HSE06+D3(BJ)": 2.0, "rev-vdW-DF2": 2.0, "RPBE+D3(0)": 2.0}, "outcome": "There is no barrier to give, as no path gave a reliable top.", "energies": {"binding_energy_eV": {"r²SCAN+rVV10": 1.97, "HSE06+D3(BJ)": 1.81, "rev-vdW-DF2": 2.39, "RPBE+D3(0)": 2.12}, "deepest_minimum_over_half_a_molecule_of_O₂_eV": {"r²SCAN+rVV10": 0.84, "HSE06+D3(BJ)": 0.87, "rev-vdW-DF2": 0.68, "RPBE+D3(0)": 0.76}, "deepest_minimum_over_an_adatom_on_the_perfect_sheet_eV": {"r²SCAN+rVV10": -0.42, "HSE06+D3(BJ)": -0.42, "rev-vdW-DF2": -0.45, "RPBE+D3(0)": -0.51}}, "agreement": {"binding_energy": "The 4 functionals span 0.58 eV (29% of r²SCAN+rVV10's value), and agree on the sign."}, "landing_from_above": {"height_A": 1.37, "nearest_neighbours_A": {"B": [1.45], "N": [1.5]}, "moment_in_the_guest's_paw_sphere_muB": 0.0, "guest_bader_charge_e": -0.86, "largest_move_of_a_sheet_atom_A": 0.82, "cell_moment_muB": 0, "gap_between_the_cells_levels_at_Γ_eV": {"r²SCAN+rVV10": 4.29, "HSE06+D3(BJ)": 5.25}}, "held_in_the_widest_channel": {"about": "In r²SCAN+rVV10 on the quicker settings, with the atom held at the height at which that is narrowest, and all else roughly relaxed on a spring. It needn't be a minimum or a saddle.", "over_the_free_atom_eV": -0.21}, "lower_minimum_with_an_atom_of_the_sheet_out_of_its_place": {"under_the_deepest_that_counts_on_the_quicker_settings_eV": 4.24, "height_A": 0.85, "from_the_axis_A": 1.7, "nearest_neighbours_A": {"H": [0.96], "B": [1.38]}, "sheet_bonds_opened": ["B–H from 1.20 to 1.97 Å"]}, "structures": {"about": "Cartesian positions in Å, from r²SCAN+rVV10, of the guest and then of 24 of the sheet's atoms about its way.", "cell": [[14.99, 0.0, 0.0], [-7.495, 12.982, 0.0], [0.0, 0.0, 14.0]], "empty": ["B -1.25 3.61 0.00", "N 0.00 2.95 0.00", "N -1.25 5.06 0.00", "N 2.55 -1.47 0.00", "B 2.53 1.46 0.01", "B 1.25 3.61 0.00", "N -5.00 -1.44 0.00", "B -5.00 1.45 0.00", "N -3.75 0.73 0.00", "N -5.00 2.89 0.00", "B -2.50 -2.89 0.00", "N -1.24 -3.61 0.00", "B -3.75 -0.72 0.00", "N -2.55 -1.47 -0.01", "B -2.53 1.46 0.00", "B -3.75 3.61 0.00", "N -2.51 2.88 0.00", "B 0.00 -2.92 0.00", "H 0.00 -1.72 0.00", "H -1.68 -0.97 -0.01", "H -1.49 0.86 0.00", "H 0.00 1.94 0.00", "H 1.49 0.86 0.01", "H 1.68 -0.97 0.01"], "landing_from_above": ["O -3.00 1.14 1.71", "B -1.26 3.62 -0.19", "N 0.00 2.95 -0.32", "N -1.25 5.07 -0.21", "N 2.55 -1.47 -0.10", "B 2.53 1.47 -0.33", "B 1.25 3.62 -0.31", "N -5.01 -1.46 0.15", "B -5.04 1.47 0.32", "N -3.80 0.68 0.53", "N -4.99 2.89 0.24", "B -2.51 -2.91 0.34", "N -1.25 -3.62 0.27", "B -3.78 -0.79 0.44", "N -2.59 -1.51 0.61", "B -2.40 1.50 0.44", "B -3.72 3.61 0.11", "N -2.48 2.90 0.02", "B 0.00 -2.92 0.24", "H -0.01 -1.72 0.33", "H -1.75 -1.00 0.80", "H -1.49 0.82 0.04", "H -0.01 1.95 -0.32", "H 1.51 0.87 -0.45", "H 1.68 -0.96 -0.09"]}, "run_times": ["r²SCAN+rVV10 relaxations of the perfect sheet's unit in VASP, at eight lattice constants (2 atoms): 412 s on 8 vCPUs (AMD EPYC).", "r²SCAN+rVV10 relaxation in VASP, with any trials of other spin states, 9 runs (72 to 73 atoms): 176 to 15,825 s each on 16 vCPUs (AMD EPYC, Intel Xeon).", "a search for resting places and paths, by the learned potential PET-MAD-S 1.6 (73 atoms): 913 s on 8 vCPUs (AMD EPYC).", "r²SCAN+rVV10 relaxation of one image across its path, in VASP, 103 runs (73 atoms): 453 to 9,877 s each on 16 vCPUs (AMD EPYC, Intel Xeon).", "r²SCAN+rVV10 search for a saddle in VASP, which didn't settle, 14 runs (73 atoms): 5,498 to 16,082 s each on 16 vCPUs (AMD EPYC, Intel Xeon).", "r²SCAN+rVV10 search for a saddle in VASP, with the guest's vibrations and any trials of other spin states there, 3 runs (73 atoms): 1,522 to 17,229 s each on 16 vCPUs (AMD EPYC).", "r²SCAN+rVV10 search for the lowest crossing of two spin states, in VASP, 2 runs (73 atoms): 5,935 to 15,844 s each on 16 vCPUs (AMD EPYC).", "single points in VASP, with any trials of other spin states, by r²SCAN+rVV10, rev-vdW-DF2, RPBE+D3(0), 4 runs (72 to 73 atoms): 350 to 2,015 s each on 16 vCPUs (AMD EPYC, Intel Xeon).", "single points in VASP, with any trials of other spin states, by r²SCAN+rVV10, HSE06+D3(BJ), 4 runs (72 to 73 atoms): 269 to 998 s each on 32 vCPUs (AMD EPYC, Intel Xeon).", "single points in VASP, with any trials of other spin states, by r²SCAN+rVV10 (72 atoms): 202 s on 16 vCPUs (AMD EPYC).", "single points in VASP, with any trials of other spin states, by r²SCAN+rVV10, rev-vdW-DF2, RPBE+D3(0), 2 runs (1 to 2 atoms): 364 to 375 s each on 8 vCPUs (AMD EPYC, Intel Xeon).", "single points in VASP, with any trials of other spin states, by r²SCAN+rVV10, HSE06+D3(BJ), 2 runs (1 to 2 atoms): 312 to 446 s each on 8 vCPUs (AMD EPYC).", "single points in VASP, with any trials of other spin states, by r²SCAN+rVV10 (1 atoms): 135 s on 8 vCPUs (AMD EPYC).", "r²SCAN+rVV10 relaxation in VASP, with any trials of other spin states (2 atoms): 500 s on 8 vCPUs (AMD EPYC)."]}